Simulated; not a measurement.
{"formula": "PbWO4", "space_group": "I4_1/a", "property": "relaxed structure and ground state", "method": {"name": "MS2", "program": "VASP 6.6.1", "in_general": "The crystal is relaxed with density functional theory in VASP, a plane-wave PAW code, using MS2, a meta-GGA functional, with spin. DFT starts from a learned potential's guess (PET-MAD or PET-OMat) where that lies near the starting structure, and from the starting structure too where the guess goes far. A few collinear magnetic orders are tried wherever a moment survives, and the relaxation keeps the starting symmetry unless such an order lowers it. All this is at 0 K, for perfectly ordered crystals, without zero-point energy, spin–orbit coupling, a Hubbard U or long-range dispersion forces. VASP gives the energies, forces and stresses, and our own optimiser moves the atoms and the cell, with the stress corrected for the finite cutoff. In our tests, runs on one structure settled in states up to 0.17 eV per atom apart, and volumes were up to 8% too small.", "caveats": ["Spin–orbit coupling, which is left out, may narrow this gap. In our tests on 186 insulators with lead, pooled over methods from PBE and r²SCAN to hybrids and G₀W₀, it took 0.3 eV off the gap in the median, and up to 1.4."]}, "values": {"volume_Å3_per_atom": 14.92, "density_g_per_cm3": 8.44, "formation_energy_eV_per_atom": -1.885, "band_gap_eV": 3.37, "least_direct_gap_eV": 3.49, "magnetic_order": "none"}, "structure": {"origin_choice": 2, "cell": {"a": 5.464, "c": 11.991}, "sites": [["Pb", "4a", 0, 0.25, 0.125], ["W", "4b", 0, 0.25, 0.625], ["O", "16f", 0.1431, 0.0177, 0.7077]], "relaxed_in": "MS2", "starting_structure": "a measured one from the Crystallography Open Database", "before_relaxation": {"space_group": "I4_1/a", "origin_choice": 2, "cell": {"a": 5.432, "c": 12.048}, "sites": [["Pb", "4a", 0, 0.25, 0.125], ["W", "4b", 0, 0.25, 0.625], ["O", "16f", 0.1416, 0.0158, 0.7092]]}}, "measured": ["Measured at 290 K: a = 5.432 Å and c = 12.048 Å (Chipaux et al., Journal of Alloys and Compounds, 2001; COD 9009813). The relaxed volume is 0.7% larger. In the measured cell, the relaxed fractional coordinates put every atom within 0.03 Å of its measured place."], "notes_on_the_results": {"notes": ["Relaxed PbWO₄: space group I4_1/a, 12 atoms in the primitive cell, 14.92 Å³ per atom, 8.44 g/cm³", "Neighbours: Pb has 8 O (4 at 2.60 and 4 at 2.63 Å) [PbO₈ triangular dodecahedron]. W has 4 O at 1.79 Å [WO₄ tetrahedron]. O has 1 W at 1.79 Å and 2 Pb at 2.60 and 2.63 Å. The shortest Pb–W distance is 3.86 Å.", "Formation energy: −1.885 eV per atom, from fcc Pb (space group Fm-3m), bcc W (space group Im-3m) and O₂ molecules.", "Magnetism: no moments survive from a start with parallel spins.", "Band gap (MS2): 3.37 eV, indirect, from a point near k = (0.33, 0.39, 0) to a point near k = (0.47, 0.01, 0). The least direct gap is 3.49 eV, at a point near k = (0.46, 0, 0). Spin–orbit coupling, which is left out, may narrow this gap. In our tests on 186 insulators with lead, pooled over methods from PBE and r²SCAN to hybrids and G₀W₀, it took 0.3 eV off the gap in the median, and up to 1.4. Here k is in the reciprocal axes of the conventional cell."]}, "run_times": {"this_calculation": ["VASP, MS2 single point (12 atoms, 32 k-points, spin-polarised, light settings): 2.5 min on 4 vCPUs (Intel Xeon).", "The learned potential PET-OMat, finite-difference Hessian to precondition DFT's relaxation, 2 runs (12 atoms): 10 s each on 4 vCPUs.", "VASP, MS2 relaxation (12 atoms, 32 k-points, 4 steps): 9.6 min on 4 vCPUs (AMD EPYC).", "VASP, MS2 relaxation (12 atoms, 128 k-points, 3 steps): 4.2 min on 16 vCPUs (Intel Xeon).", "VASP, MS2 single point with band energies (12 atoms, 75 k-points, bands at 86 k-points): 4.3 min on 16 vCPUs (Intel Xeon).", "Together these used 3.1 vCPU-hours."]}}